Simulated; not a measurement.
{"kind": "a ferroelectric domain wall's energy and its barrier to moving", "material": "Hf₀.₅Zr₀.₅O₂ (ordered, in planes that alternate along c)", "phase": "the polar orthorhombic phase (Pca2₁), with its long axis a, its polar and spacer layers of oxygen stacked along b, and its polar axis c. Its non-polar parent is taken as the cubic fluorite", "condition": "on its own relaxed lattice", "wall": "180° wall on (110), a twin that exchanges a and b, by the operation (b,−a,−c)", "domains": "B is A under the operation (b,−a,−c) about a cation's site of the cubic fluorite. The tetragonal pattern is the oxygen columns' alternating shift along a.", "route": "As the wall moves, each oxygen stays within its own tetrahedron of cations.", "method": "Plane-wave PAW DFT at 0 K, with no applied field and no zero-point energy, in our DFT code, whose builds are named with the runs below. The main method is r²SCAN+rVV10, on whose forces the structures were relaxed. The periodic cell has 180 sites and two walls, and is 55 Å long. Its first two vectors are the single domain's, and its third was free. The two domains were joined at a plane and relaxed, from 1 start. The learned potential PET-MAD then relaxed 15 shaken or shifted copies of one wall, and found no other low form that passed our tests. The step is a climbing elastic band of 9 images, on which one wall moves by 3.64 Å to its next like place, everywhere at once. PET-MAD relaxed 4 starting paths, and DFT 2 of them, with steps that the potential proposed. For those starts and steps, a rough term for long-range electric fields was added to the potential. All that was done again in r²SCAN and PBEsol, each from its own relaxed crystal. The values in LDA and HSE06 are single points on the main method's structures, stretched to each one's own lattice, which tend to agree better than separate relaxations would. Our DFT code's energies are on a 4×3×1 k-mesh through Γ, where the relaxations had it shifted, at a cutoff of 540 eV (510 in HSE06). Its search for lower electronic states was on for each of those points, which were closed shells, without spin. A real wall moves far more easily, by small nuclei and with the help of heat.", "numerical_checks": "In a few early wurtzites and PbTiO₃, VASP's wall energies and barriers on the same structures lay within 3% of these. In 19 walls a search three times as wide changed no energy by over 0.1%, and lowered no barrier by over 3.4 mJ/m² (7%). In short cells of 17 wurtzites and PbTiO₃ the RPA's wall energies lay 3 to 14% over r²SCAN's, and its barriers within 9%. In AgI, CuI and CuBr its energies were 25 to 290% higher, and its barriers up to 41%. In nine fluorites its energies lay within 3%, but for the Pbca wall's, which were about 10 mJ/m² (35 to 71%) lower, and its barriers were up to 54% higher. In longer cells GaN's values moved by under 1%, and the energy and barrier of PbTiO₃'s 90° wall by 1.5 and 11%.", "series": ["Domain walls in Hf₀.₅Zr₀.₅O₂ (ordered, in planes that alternate along c), on its own relaxed lattice, changing the wall", "The 180° wall on (110), a twin that exchanges a and b, by the operation (b,−a,−c), moving so that each oxygen stays within its own tetrahedron of cations, in crystals of the fluorite family on their own lattices, changing the crystal"], "lab_check": "No measured wall energy, barrier or binding energy was found for HfO₂ or ZrO₂, so these values are unchecked. Of the first twelve 180° walls calculated in Hf₀.₅Zr₀.₅O₂, the main method's lowest is the one that is locally Pbca, which is the one that has been imaged (PMC8814215). That is a weak test, since earlier calculations agree. A preprint's line scans find more La at two of HfO₂'s walls than in the domains (arXiv:2603.15041), and our mark, set beforehand, was that La paired with a vacancy binds by over 0.05 eV at more than half of the walls. It does so at four of the six that were calculated, one of them by only 0.07 eV, and the other two give no binding, since the vacancy hops. That too is weak, as it tests only a sign, and our rule for telling a hop was settled after those runs.", "doubts": ["In r²SCAN: The cell's two walls aren't alike, so the energy rests on their mean, while the step is one's.", "Some of these results are doubtful; see the notes after them."], "wall_energy_mJ_per_m2": {"r²SCAN+rVV10": 539.8, "r²SCAN": 509.1, "PBEsol": 498.5, "LDA": 538.0, "HSE06": 495.0}, "barrier_to_one_step_mJ_per_m2": {"r²SCAN+rVV10": 92.3, "r²SCAN": 96.7, "PBEsol": 91.0, "LDA": 74.6, "HSE06": 95.8}, "agreement": "The methods agree on the sign of the wall's energy, and span 8% of the largest value. The methods agree on the sign of the barrier, and span 23% of the largest value.", "frame": "The wall lies in the xy plane, with the domain A above it and B below, and a step moves it upwards, so that B grows. From the non-polar parent, A's cations are shifted against its anions towards +x, and B's towards −x, and at a 90° wall both towards +z as well. A row is a line of atoms along x.", "in_r²SCAN+rVV10": {"single_domain": {"lattice_Å": {"a": 5.251, "b": 5.039, "c": 5.063}, "change_of_polarisation_as_the_wall_passes_by_Berry_phases_µC_per_cm2": 107.8}, "expansion_across_the_wall_pm": 8, "offset_of_A's_cation_lattice_from_B's_along_x_and_y_pm": [-8, 0], "rows_across_the_wall": {"columns": "element, height above the wall (Å), shift along x (Å) from the middle of its four cations in the cubic parent", "rows": ["O -7.3 0.011", "O -7.3 0.562", "O -5.5 0.011", "O -5.5 0.531", "O -3.6 0.002", "O -3.6 0.488", "O -1.8 0.148", "O -1.8 0.486", "O 0.0 0.022", "O 0.0 -0.021", "O 1.8 -0.147", "O 1.8 -0.486", "O 3.6 -0.488", "O 3.6 -0.002", "O 5.5 -0.010", "O 5.5 -0.532", "O 7.3 -0.561", "O 7.3 -0.011"]}, "bonds_and_charges": {"about": "An ion's neighbours are the counter-ions within 1.27 times the mean of its three shortest bonds.", "in_a_domain": {"Zr": {"ions_by_number_of_neighbours": {"7": 2}, "shortest_mean_longest_bond_Å": [2.032, 2.16, 2.248], "least_and_most_Bader_charge": [2.69, 2.69]}, "O": {"least_and_most_Bader_charge": [-1.36, -1.34]}, "Hf": {"ions_by_number_of_neighbours": {"7": 2}, "shortest_mean_longest_bond_Å": [2.032, 2.144, 2.233], "least_and_most_Bader_charge": [2.73, 2.73]}}, "within_2.9_Å_of_the_wall": {"Zr": {"ions_by_number_of_neighbours": {"7": 4}, "shortest_mean_longest_bond_Å": [2.068, 2.159, 2.233], "least_and_most_Bader_charge": [2.7, 2.7]}, "O": {"least_and_most_Bader_charge": [-1.39, -1.32]}, "Hf": {"ions_by_number_of_neighbours": {"7": 2}, "shortest_mean_longest_bond_Å": [2.042, 2.167, 2.38], "least_and_most_Bader_charge": [2.73, 2.73]}}, "the_same_at_the_top_of_the_step": {"Hf": {"ions_by_number_of_neighbours": {"7": 2, "8": 2}, "shortest_mean_longest_bond_Å": [2.002, 2.202, 2.603], "least_and_most_Bader_charge": [2.72, 2.74]}, "O": {"least_and_most_Bader_charge": [-1.37, -1.34]}, "Zr": {"ions_by_number_of_neighbours": {"8": 2}, "shortest_mean_longest_bond_Å": [2.114, 2.225, 2.636], "least_and_most_Bader_charge": [2.72, 2.72]}}}, "step": {"wall's_area_in_the_cell_Å2": 36.8, "images'_energies_meV": [0, 11, 58, 134, 198, 212, 177, 114, 49, 10, 0], "share_of_the_step's_dipole_by_formal_charges": [0.0, 0.02, 0.08, 0.18, 0.31, 0.41, 0.64, 0.83, 0.93, 0.98, 1.0], "furthest_move": "O, by 1.25 Å", "field_that_would_tilt_every_image_below_the_start_to_first_order_MV_per_cm": 8.3}}, "in_r²SCAN": {"lattice_Å": {"a": 5.266, "b": 5.051, "c": 5.078}, "change_of_polarisation_as_the_wall_passes_by_Berry_phases_µC_per_cm2": 103.7}, "in_PBEsol": {"lattice_Å": {"a": 5.242, "b": 5.034, "c": 5.056}, "change_of_polarisation_as_the_wall_passes_by_Berry_phases_µC_per_cm2": 108.8}, "band_edges": {"about": "On the k-mesh, with the potentials lined up in the middles of the domains.", "r²SCAN+rVV10": {"gap_of_a_single_domain_eV": 4.522, "gap_of_the_cell_with_walls_eV": 4.269, "shifts_of_its_valence_and_conduction_edges_eV": [0.08, -0.17]}, "HSE06": {"gap_of_a_single_domain_eV": 5.637, "gap_of_the_cell_with_walls_eV": 5.387, "shifts_of_its_valence_and_conduction_edges_eV": [0.08, -0.17]}}, "structure_in_r²SCAN+rVV10": {"about": "The atoms within 5.5 Å of the plane where the domains were joined, in Å.", "cell": [[5.063, 0.0, 0.0], [0.0, 7.278, 0.0], [-0.272, 3.782, 54.701]], "atoms": ["Zr 2.561 -0.223 -5.413", "Zr 2.582 3.513 -5.302", "O 1.820 1.572 -4.820", "Hf 0.061 1.871 -3.661", "Hf 0.044 -1.886 -3.841", "O 1.296 3.723 -3.580", "O 3.842 3.536 -3.442", "O 1.821 -0.801 -3.511", "O 4.324 0.084 -4.193", "Zr 2.516 3.278 -1.788", "Zr 2.608 -0.221 -1.681", "O 1.425 1.529 -2.114", "O 3.931 1.551 -1.734", "O 1.801 -2.080 -1.269", "O 4.343 -1.534 -2.016", "Hf 0.113 -2.050 -0.121", "Hf -0.130 1.589 0.129", "O 1.273 0.019 0.073", "O 3.862 -0.466 0.140", "O 1.184 3.173 -0.133", "O 3.773 3.658 -0.066", "Zr 2.530 -0.361 1.796", "Zr 2.438 3.418 1.689", "O 1.116 5.189 1.741", "O 3.622 5.168 2.120", "O 0.703 2.105 2.023", "O 3.244 1.558 1.276", "Hf -0.061 1.752 3.848", "Hf -0.078 5.509 3.669", "O 0.722 3.722 4.199", "O 3.225 2.837 3.518", "O 1.204 -0.104 3.448", "O 3.750 0.083 3.587", "Zr 2.485 3.414 5.421", "Zr 2.464 -0.127 5.310", "O 3.226 5.209 4.826"]}, "notes_on_the_results": {"doubts": ["In r²SCAN+rVV10: The cell's two walls aren't alike, so the energy rests on their mean, while the step is one's.", "In PBEsol: The cell's two walls aren't alike, so the energy rests on their mean, while the step is one's."]}, "run_times": ["r²SCAN+rVV10 relaxation of the unit cell in our DFT code, with starts or steps proposed by the learned potential PET-MAD, and its Berry phases (12 atoms): 55 s on 8 vCPUs (AMD EPYC).", "r²SCAN+rVV10 relaxations and elastic bands of a clean wall in our DFT code, with starts or steps proposed by the learned potential PET-MAD and a rough term for long-range fields (180 atoms): 10,259 s on 16 vCPUs (AMD EPYC).", "r²SCAN+rVV10 single points in our DFT code, with a search for lower electronic states (180 atoms): 2,575 s on 16 vCPUs (Intel Xeon).", "LDA relaxation of the unit cell in our DFT code, with starts or steps proposed by the learned potential PET-MAD, and its Berry phases (12 atoms): 55 s on 8 vCPUs (AMD EPYC).", "LDA single points in our DFT code, with a search for lower electronic states (180 atoms): 502 s on 16 vCPUs (AMD EPYC).", "HSE06 relaxation of the unit cell in our DFT code, with starts or steps proposed by the learned potential PET-MAD (12 atoms): 60 s on 8 vCPUs (AMD EPYC).", "HSE06 single points in our DFT code, with a search for lower electronic states (180 atoms): 205 s on one H200.", "r²SCAN relaxation of the unit cell in our DFT code, with starts or steps proposed by the learned potential PET-MAD, and its Berry phases (12 atoms): 61 s on 8 vCPUs (AMD EPYC).", "r²SCAN relaxations and elastic bands of a clean wall in our DFT code, with starts or steps proposed by the learned potential PET-MAD and a rough term for long-range fields (180 atoms): 11,482 s on 16 vCPUs (AMD EPYC).", "r²SCAN single points in our DFT code, with a search for lower electronic states (180 atoms): 1,586 s on 16 vCPUs (AMD EPYC).", "PBEsol relaxation of the unit cell in our DFT code, with starts or steps proposed by the learned potential PET-MAD, and its Berry phases (12 atoms): 62 s on 8 vCPUs (AMD EPYC).", "PBEsol relaxations and elastic bands of a clean wall in our DFT code, with starts or steps proposed by the learned potential PET-MAD and a rough term for long-range fields (180 atoms): 6,660 s on 16 vCPUs (AMD EPYC).", "PBEsol elastic band in our DFT code, repeated with more images, with starts or steps proposed by the learned potential PET-MAD (180 atoms): 4,713 s on 16 vCPUs (Intel Xeon).", "PBEsol single points in our DFT code, with a search for lower electronic states (180 atoms): 313 s on 16 vCPUs (AMD EPYC)."]}